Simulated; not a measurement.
{"formula": "Na2Ta4O11", "space_group": "R-3c", "property": "an insulator's quasiparticle gap, as photoemission measures it", "method": {"name": "G₀W₀, starting from the crystal as relaxed in r²SCAN", "program": "dft", "settings": {"start": "HSE06"}, "as_run": ["G₀W₀ from HSE06, by the DFT code, on the structure that r²SCAN relaxed in the DFT code, with the screening's full dependence on frequency and without spin–orbit coupling or phonons."], "by_quantity": ["band gap, least direct gap: G₀W₀ from HSE06"], "in_general": "One step of many-body perturbation theory corrects a starting functional's band edges for screened exchange and correlation. Excitons, phonons and spin–orbit coupling, which usually lower absorption edges, are left out. Started from r²SCAN it averaged 0.1 eV above 24 simple solids' measured gaps, and started from HSE06 0.3, scattering by 0.2. From r²SCAN, shallow filled d levels left gaps too narrow, by 1.4 eV in CuCl and 0.5 in ZnO, probably partly because our basis is incomplete. The DFT code calculates the quasiparticle levels. Our own scripts extrapolate them in plane waves and k-points, interpolate the corrections onto the crystal's denser bands, and for heavy atoms may estimate spin–orbit coupling from its effect in r²SCAN."}, "notes": ["G₀W₀ from HSE06, by the DFT code, on the structure that r²SCAN relaxed in the DFT code, with the screening's full dependence on frequency and without spin–orbit coupling or phonons."], "values": {"band_gap_by_G₀W₀_from_HSE06_in_eV": 5.77, "least_direct_gap_by_G₀W₀_from_HSE06_in_eV": 5.89, "excess_of_the_least_direct_gap_over_the_band_gap_by_G₀W₀_from_HSE06_in_eV": 0.12}, "structure": {"cell": {"a": 6.212, "c": 36.685}, "sites": [["Na", "12c", 0, 0, 0.1655], ["Ta", "6b", 0, 0, 0], ["Ta", "18e", 0.3633, 0, 0.25], ["O", "12c", 0, 0, 0.0939], ["O", "18e", 0.752, 0, 0.25], ["O", "36f", 0.0319, 0.2775, 0.5307]], "relaxed_in": "r²SCAN", "starting_structure": "a measured one from the Crystallography Open Database"}, "notes_on_the_results": {"notes": ["Band gap by G₀W₀: 5.77 eV, indirect, from Γ to the zone-boundary point k = (0, 0.5, 1). The least direct gap is 5.89 eV, at the zone-boundary point k = (0, 0.5, 1). Here k is in the reciprocal axes of the conventional cell.", "In HSE06, G₀W₀'s two edge states lie 5.05 eV apart. With bare exact exchange in place of HSE06's exchange and correlation they would lie 13.9 eV apart, so screening takes back 8.1 eV. The quasiparticles' weights Z are 0.79 at the top and 0.82 at the bottom.", "Convergence: 16 k-points, with the screening and the empty bands cut off at 100 eV, give an unconverged 5.41 eV. Extrapolating the mesh, from 4 and 16 points, changes that by −0.01 eV. Extrapolating the basis, by runs with harder PAW files and cutoffs of up to 260 eV on a coarser mesh, from r²SCAN, and by a remainder that is fitted to higher cutoffs in small cells, changes it by +0.36 eV. The numerical error is about ±0.08 eV, mostly from the basis.", "Spin–orbit coupling narrows r²SCAN's gap by 0.13 eV."], "on_the_method": {"caveats": ["The numerical error is about ±0.08 eV, mostly from the basis."], "uncertainty_of_the_calculation": {"band gap": "0.08 eV"}}}, "run_times": {"this_calculation": ["G₀W₀@HSE06 quasiparticle energies with their ground state (34 atoms, 4 k-points, 1,064 bands, 100 eV screening cutoff): 69 s on 4 vCPUs (Intel Xeon).", "G₀W₀@HSE06 quasiparticle energies with their ground state (34 atoms, 16 k-points, 1,064 bands, 100 eV screening cutoff): 56 s on 16 vCPUs (AMD EPYC).", "G₀W₀@r²SCAN quasiparticle energies with their ground state (34 atoms, 4 k-points, 1,064 bands, 100 eV screening cutoff): 35 s on 4 vCPUs (Intel Xeon).", "G₀W₀@r²SCAN quasiparticle energies with their ground state, 2 runs (34 atoms, 4 k-points): 16 s (1,190 bands, 105 eV screening cutoff) and 52 s (2,159 bands, 165 eV screening cutoff) on 16 vCPUs (AMD EPYC).", "G₀W₀@r²SCAN quasiparticle energies with their ground state (34 atoms, 4 k-points, 4,083 bands, 260 eV screening cutoff): 3.5 min on 60 vCPUs (AMD EPYC).", "r²SCAN single point with band energies (34 atoms, 32 k-points, bands at 2 k-points): 18 s on 4 vCPUs (Intel Xeon).", "r²SCAN+SOC single point with band energies (34 atoms, 32 k-points, with a search for the band edges over many further k-points): 27 s on 16 vCPUs (Intel Xeon).", "Together these used 4.3 vCPU-hours."]}}